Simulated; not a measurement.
{"what": "Modifying a surface, as before an etch: added F, on bare NbN(100)", "coverage": "6 F atoms in the cell, which is 7.7 per nm², or 3/4 for each (1×1) cell of the unreconstructed face", "series": "The coverage changes, through 1, 2, 4, 6, 8, 12, 16 and 24 in the cell.", "method": "Plane-wave PAW DFT in our DFT code, with a smooth cutoff centred on 570 eV, a shifted 4×4 mesh, a dipole correction, and Gaussian smearing of 0.2 eV, extrapolated to zero. Slabs and gases were relaxed in r²SCAN+rVV10. RPBE and rev-vdW-DF2 are single points on the r²SCAN+rVV10 structures and lattice, and of those only rev-vdW-DF2 has dispersion. The cell keeps the untreated lattice, so a modified layer can be strained. Energies have no zero-point, thermal or spin–orbit terms, and none is a barrier. Each slab's energy had a search for lower electronic states, spin-polarised ones included. Each gas is the lowest of a few shapes, in each functional's own lowest spin, which needn't be the measured ground state.", "starting_surface": "Nb₃₂N₃₂, over 77.5 Å². The slab was cut from the bulk crystal, with 4 atomic layers. The lowest 2 are held at the bulk's places.", "search": "Basin hopping with short anneals, on the learned potentials PET-MAD-XS and PET-MAD-S (1.6), which have no spin, tried 7,434 structures, with the added atoms on the surface, in its bonds and beneath it. The lowest structures on like materials and with other added elements were also tried here, first on a learned potential. The surface's own atoms could move, but none was added or lost. A structure didn't count if a molecule had come off, if two like added atoms had bonded, if one lay among the held atoms, or if it stood over 6 Å above the starting top. DFT calculated 16 of them and relaxed 5, with PET-MAD-S choosing the optimiser's steps. DFT ranked them without spin, apart from the few that had a search for lower states, and then tried 5 of the others again with spin. The lowest in this cell needn't be the real surface's form, nor one that it can reach.", "known_errors": "This surface's values haven't been checked against measurements. On elemental metals, r²SCAN+rVV10 overbound 14 measured adatoms by a mean 12% of their bonds (0.41 eV), and RPBE erred by 5%. Against nine measured enthalpies of reactions among main-group gases, the bare electronic energies were off by a mean 2% (0.16 eV) in r²SCAN+rVV10, 8% in RPBE, 5% in rev-vdW-DF2 and 2% in HSE06. Against four of tungsten's fluorides, which also lack spin–orbit coupling, r²SCAN+rVV10 overbound by a mean 7% (0.9 eV). Removal energies haven't been checked against measurements, and aren't etch rates. They can jump by several eV between coverages, with how well the hole heals. Of about 1,600 whose remaining atoms another calculation also reached, a fifth were over 10% lower with the rest in its lowest known form. RPBE's removal energies can be far below the others'. In one test each on Si, TiN and HfO₂, relaxing the slabs in RPBE at its own volume raised them by 1, 5 and 19% (up to 0.65 eV), which closed under a fifth of that difference. A second search, twice as hard and from another seed, ended over 0.05 eV a cell above or below the first in 3 of 78 plain overlayers, and in 33 of 76 rebuilt layers. Those 33 differed by a median 3% of the mean reaction energy (0.04 eV), and four by over 10%. On the same structures and one k-point, VASP differed from our DFT code by a mean 0.7% in both 173 reaction energies (0.01 eV) and 100 removal energies (0.03 eV).", "doubts": ["Some of these results are doubtful; see the notes after them."], "lowest_structure_in_r²SCAN+rVV10": "The added atoms lie on the surface, and break none of its back bonds.", "reaction_energies_eV (negative is downhill)": [{"reaction": "1/2 F₂(g) → F(surface)", "mean_from_the_starting_surface": {"r²SCAN+rVV10": -4.33, "RPBE": -3.77, "rev-vdW-DF2": -4.07}, "methods_on_its_sign": "they agree", "mean_from_4_to_6_in_the_cell": {"r²SCAN+rVV10": -4.08, "RPBE": -3.53, "rev-vdW-DF2": -3.89}}, {"reaction": "F(g) → F(surface)", "mean_from_the_starting_surface": {"r²SCAN+rVV10": -5.19, "RPBE": -4.75, "rev-vdW-DF2": -5.25}, "methods_on_its_sign": "they agree"}, {"reaction": "HF(g) → F(surface) + 1/2 H₂(g)", "mean_from_the_starting_surface": {"r²SCAN+rVV10": -1.52, "RPBE": -1.07, "rev-vdW-DF2": -1.36}, "methods_on_its_sign": "they agree"}], "taking_off_an_atom": {"about": "The energy to take one atom of the surface into the gas, alone or with ligands from within 5 Å. PET-MAD-S ranked up to 12 unlike atoms that have enough within that reach, mostly with only their own and the nearest others, and DFT relaxed what the easiest of those left behind. That had no further search, so each value is an upper bound on its reaction's energy in this cell. A lone atom was taken from a modified site. Bonds and moves are net changes, since a like atom can drop into the hole. Only these products were tried.", "from_this_surface": [{"leaves_as": "NbF(g)", "its_unpaired_electrons_in_r²SCAN+rVV10": 4, "energy_eV": {"r²SCAN+rVV10": 7.48, "RPBE": 6.26, "rev-vdW-DF2": 7.96}, "methods_on_the_sign": "they agree", "bonds_cut": {"Nb–N": 5}, "its_ligands": "It had 1 of its 1 ligand already.", "atoms_tried": 4, "largest_move_of_the_rest_Å": 0.28}, {"leaves_as": "NbF₅(g)", "its_unpaired_electrons_in_r²SCAN+rVV10": 0, "energy_eV": {"r²SCAN+rVV10": 4.18, "RPBE": 1.95, "rev-vdW-DF2": 3.85}, "methods_on_the_sign": "they agree", "bonds_cut": {"Nb–N": 5, "Nb–F": 4}, "its_ligands": "It had 1 of its 5 ligands, and took 4 from other atoms.", "atoms_tried": 4, "largest_move_of_the_rest_Å": 0.27}, {"leaves_as": "NF₃(g)", "its_unpaired_electrons_in_r²SCAN+rVV10": 0, "energy_eV": {"r²SCAN+rVV10": 13.11, "RPBE": 10.96, "rev-vdW-DF2": 12.36}, "methods_on_the_sign": "they agree", "bonds_cut": {"Nb–N": 5, "Nb–F": 3}, "its_ligands": "It had none of its 3 ligands, and took 3 from other atoms.", "atoms_tried": 3, "largest_move_of_the_rest_Å": 0.71, "with_the_rest_in_its_lowest_known_form": {"about": "Another calculation reached a lower structure of the remaining atoms, as the surface with N replaced by 3 F (1 in the cell). Getting there from this one may take several hops, which weren't calculated.", "energy_eV": {"r²SCAN+rVV10": 12.2, "RPBE": 10.14, "rev-vdW-DF2": 11.74}}}], "from_the_starting_surface": [{"leaves_as": "Nb(g)", "its_unpaired_electrons_in_r²SCAN+rVV10": 5, "energy_eV": {"r²SCAN+rVV10": 8.64, "RPBE": 7.92, "rev-vdW-DF2": 9.38}, "methods_on_the_sign": "they agree", "bonds_cut": {"Nb–N": 5}, "atoms_tried": 1, "largest_move_of_the_rest_Å": 0.2}]}, "the_modified_layer": {"about": "All in r²SCAN+rVV10, as means over each group. For the surface's own atoms, two numbers are the values before and after the modification. Bonds are judged by distance. A back bond joins two of the starting surface's atoms, other than H and terminal groups, and counts as broken once it's 25% longer or another atom has gone into it. ICOHP (more negative for a stronger covalent bond, and not a bond energy) and the bond order ICOBI come from our DFT code's own, still provisional projection, and compare only between bonds of the same elements. Bader's charges are left out where their basins are in doubt. Löwdin's depend on the projection, and show only trends.", "added_atoms": [{"atoms": "6 F, bonded to 1 Nb", "height_over_those_Å": 1.87, "Bader_charge_e": -0.62, "Löwdin_charge_e": -0.37, "F–Nb": {"length_Å": 1.869, "ICOHP_eV": -6.68, "ICOBI": 0.83}}], "lowest_and_highest_added_atom_over_the_starting_top_Å": [1.76, 1.8], "mean_distance_to_the_nearest_like_added_atom_Å": {"F": 3.15}, "the_surface's_atoms": [{"atoms": "6 Nb, bonded to 1 F of the added atoms", "rise_Å": 0.22, "Bader_charge_e": [1.81, 2.27], "change_of_Löwdin_charge_e": 0.32, "back_bonds_an_atom": {"before": 5.0, "kept": 5.0}, "kept_back_bonds": {"to": "N", "length_Å": [2.19, 2.211], "ICOHP_eV": [-3.76, -3.45], "ICOBI": [0.57, 0.49]}}], "broken_back_bonds_in_the_cell": 0}, "levels_eV": {"work_function_before_and_after": {"r²SCAN+rVV10": [3.18, 6.54], "RPBE": [3.0, 6.27], "rev-vdW-DF2": [3.56, 6.64]}, "its_change": {"r²SCAN+rVV10": 3.36, "RPBE": 3.27, "rev-vdW-DF2": 3.09}}, "other_structures": {"others_that_r²SCAN+rVV10_relaxed_to_within_0.01_to_0.2_eV_a_cell": 3, "some_with_other_sites_or_bonds (which needn't be the next lowest)": [{"r²SCAN+rVV10_energy_above_this_one_eV_a_cell": 0.64, "added_atoms": "5 F bonded to 1 Nb; 1 F bonded to 2 Nb. Broken bonds of the surface's own: 1."}]}, "structure": {"about": "Relaxed in r²SCAN+rVV10, in Cartesian Å, and without its 32 deepest atoms.", "cell": [[8.805, 0.0, 0.0], [0.0, 8.805, 0.0], [0.0, 0.0, 26.0]], "added": ["F 0.06 8.79 10.56", "F 0.06 4.39 10.56", "F 6.59 6.62 10.54", "F 6.59 2.21 10.54", "F 4.32 8.79 10.52", "F 4.31 4.39 10.52"], "others": ["Nb 8.80 4.41 8.69", "Nb 8.80 0.01 8.69", "Nb 6.59 6.58 8.68", "Nb 6.59 2.18 8.68", "Nb 4.43 4.41 8.65", "Nb 4.43 0.01 8.65", "N 8.79 6.60 8.63", "N 8.79 2.20 8.63", "N 6.61 4.40 8.61", "N 6.61 8.80 8.61", "N 2.19 8.78 8.58", "N 2.19 4.37 8.58", "N 4.39 2.21 8.58", "N 4.39 6.61 8.58", "Nb 2.16 6.56 8.42", "Nb 2.16 2.16 8.42", "Nb 0.13 6.51 6.46", "Nb 0.13 2.11 6.46", "N 8.72 4.32 6.45", "N 8.72 8.72 6.45", "Nb 6.50 0.11 6.43", "Nb 6.50 4.52 6.43", "N 6.73 6.70 6.43", "N 6.74 2.30 6.43", "Nb 2.10 4.57 6.43", "Nb 2.10 0.17 6.43", "N 4.30 4.32 6.43", "N 4.30 8.72 6.43", "Nb 4.55 2.10 6.41", "Nb 4.55 6.50 6.41", "N 2.33 6.77 6.36", "N 2.33 2.37 6.36"]}, "notes_on_the_results": {"doubts": ["In r²SCAN+rVV10 the work function of the slab's held back has moved by -0.20 eV (6%), so the slab is thin for this layer."]}, "run_times": ["r²SCAN+rVV10 relaxation of the starting surface in our DFT code, with other functionals' single points (64 atoms): 2,398 s on 16 vCPUs (Intel Xeon).", "r²SCAN+rVV10 relaxations of a gas in our DFT code, with other functionals' single points, 8 runs (1 to 6 atoms): 29 to 2,282 s each on 8 vCPUs (AMD EPYC, AMD EPYC 9755).", "relaxations with the treatment undone, on the learned potential PET-MAD-S (1.6): 21 s on 32 vCPUs (AMD EPYC 9755).", "r²SCAN+rVV10 relaxations of the surfaces that products leave behind, in our DFT code, with other functionals' single points, 2 runs (63 to 68 atoms): 1,122 to 3,730 s each on 32 vCPUs (Intel Xeon 6975P-C).", "basin hopping on the learned potentials PET-MAD-XS and PET-MAD-S (1.6), 2 runs (70 atoms): 638 to 743 s each on 16 vCPUs (AMD EPYC, Intel Xeon).", "r²SCAN+rVV10 relaxations of a coverage's candidates in our DFT code, with other functionals' single points, 2 runs (70 atoms): 1,510 to 3,513 s each on 32 vCPUs (AMD EPYC 9755, Intel Xeon 6975P-C).", "relaxations with a learned potential, and not DFT, 2 runs (70 atoms): 1 s each on one shared H100.", "a look for atoms to remove, on the learned potential PET-MAD-S (1.6): 42 s on 32 vCPUs (AMD EPYC 9755)."]}